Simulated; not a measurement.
{"formula": "Bi2BrF5", "space_group": "Immm", "property": "Bader charges", "method": {"name": "r²SCAN, with Bader's analysis of the density", "program": "our DFT code", "known_error": "In our tests on over 100 crystals, our DFT code's and VASP's mean charges of an element differed by 0.01 e in the median, and by about 0.3 e at most, in perchlorates, where our DFT code's match a calculation with all the electrons."}, "notes": ["A Bader charge is not an oxidation state: in a salt it's usually smaller, and in an alloy it also counts how the atoms share the space.", "Our own script averages the atoms' charges, and gives any maximum of the density on a bond between two like atoms of a non-metal or metalloid to those atoms.", "The values leave out spin–orbit coupling.", "The remaining notes are on the crystal's structure and ground state.", "Without spin–orbit coupling, the gap in r²SCAN of a compound of Pb, Bi or Po can be far wider than the real one, as it is in PbTe and Bi₂Te₃.", "With spin–orbit coupling a gap in r²SCAN is usually too narrow, so it needn't be nearer the real one than the gap without."], "values": {"mean_charges_e": {"Bi": 2.22, "Br": -0.62, "F": -0.76}, "mean_basin_volumes_Å3": {"Bi": 16.4, "Br": 32.4, "F": 13.4}}, "structure": {"cell": {"a": 3.9, "b": 7.196, "c": 9.411}, "sites": [["Bi", "4i", 0, 0, 0.2664], ["Br", "2b", 0, 0.5, 0.5], ["F", "2c", 0.5, 0.5, 0], ["F", "8l", 0, 0.3213, 0.1796]], "relaxed_in": "r²SCAN", "starting_structure": "a calculated one from the Alexandria database"}, "ground_state": {"method": "r²SCAN", "program": "our DFT code", "energy_above_hull_meV_per_atom": 34, "magnetic_order": "none"}, "run_times": {"this_property": ["Our DFT code, r²SCAN single point with Bader charges (8 atoms, 288 k-points): 7 s on 4 vCPUs (AMD EPYC)."]}}